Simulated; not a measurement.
{"material": "amorphous Hf₀.₈Mg₀.₂O₁.₁N₀.₄₇ on Si", "family": "amorphous insulators on silicon, germanium and other cubic channels", "design": {"channel": "Si", "host": "Hf", "guest": "Mg", "share": 0.2, "nitrogen": 0.3}, "what": "one periodic stack of amorphous Hf₀.₈Mg₀.₂O₁.₁N₀.₄₇ and Si(001), with two interfaces", "formula": "Hf37Mg9N26O60Si88", "method": "A stack is periodic, with two abrupt interfaces on Si(001), and has no native oxide, interlayer, hydrogen or fixed charge. The insulator has just enough extra anions to take the electrons of the faces' cut bonds. The insulator was melted and quenched between the faces by the learned potential PET-MAD, with every mass set to 25 u, under restraints that keep the channel whole, its back bonds free of anions, the anions apart and the film unpolarised. Then r²SCAN relaxed it for up to about eight steps at one k-point, with the channel's inner planes held, and lined up the two sides by the potentials at their atoms. The insulator's edges are medians over 6 cells of the glass alone, which PET-MAD quenched and r²SCAN relaxed. They are from PBE0 with 1/ε∞ of exact exchange, in one snapshot of PET-MAD's zero-point and 300 K vibrations. The channel's edges are HSE06's at r²SCAN's lattice, with the valence edge raised as spin–orbit coupling raises r²SCAN's. The code is our DFT code, but for the channel's lattice and spin–orbit shift and the glass's ε∞, which are VASP's.", "check_against_measurements": {"summary": "This method failed its check, against internal photoemission from one group on 12 channels and photoemission from seven groups on silicon. Between channels, a change in the insulator's conduction edge over the channel's valence edge was 0.68 eV off (root mean square), where 0.5 was allowed and predicting no change gives 0.70. A change of insulator was 0.69 eV off for electrons, against 0.64, and 0.87 for holes, against 0.92. Without silica, both were about twice as far off as predicting no change. Against internal photoemission, the conduction edges of insulators other than silica lay 0.5 eV too low on silicon, on average, and 0.5 eV too high on germanium. Barriers for holes were 0.7 eV too high on average, and Al₂O₃'s and HfO₂'s on silicon 0.9 to 2.3 eV too high. Nine of the alloy channels weren't compared, SiGe among them. The channel's gap, which the barrier for electrons subtracts, is unchecked, as are the density, the permittivity and the bonds.", "properties": {}}, "caveats": ["The potential feels no long-range field, and it sets where the ions near the interface end up, and so the interface's dipole. Melting eight pairs again in r²SCAN moved their mean barriers by up to 0.7 eV, and the standard errors leave that out.", "A stack has a gap if r²SCAN gives it over 0.3 eV at its one k-point. The others are averaged in, and the mean is unsound if they are the majority.", "By our own rule, a cell is partly crystallised if its cations' strongest Bragg peak is over half a perfect crystal's. Glassy ones have 0.15 to 0.4 of it, and some lie between.", "The hybrid's gaps of these glasses can miss those of real films by about 2 eV either way. Silica's is 9.9 eV against a measured 8.9 (Afanas'ev and Stesmans, 2000)."], "against_photoemission": "This very pair wasn't compared. In the check's HfO₂ on Si, the insulator's conduction edge over the channel's valence edge is 0.65 eV below the median of 3 series of measurements (whose values span 0.1 eV), and the barrier for holes is 1.12 eV above the median of 6 series of measurements (whose values span 0.6 eV). In the check's Hf₀.₉Si₀.₁O₂ on Si, the insulator's conduction edge over the channel's valence edge is 0.25 eV below one group's measured value, and the barrier for holes is 0.63 eV above one group's measured value. Nitrogen moves the valence edge, and this design may miss by another amount.", "this_stack": {"electron_barrier_ev": 0.741, "hole_barrier_ev": 2.623, "r2scan_gap_at_one_k_point_ev": 1.188}, "mean_of_all_stacks": {"electron_barrier_ev": 1.216, "hole_barrier_ev": 2.153, "percent_with_a_gap": 80.0}, "partly_crystallised": false, "strongest_bragg_peak_of_the_cations": 0.351, "mean_atom_of_the_channel_faces": {"bonds_to_insulator_anions": 2.0, "bonds_to_insulator_cations": 0.188, "bonds_along_the_face": 0.0, "share_with_under_four_bonds": 0.0}, "largest_force_left_ev_angstrom": 0.09, "quench_ps": 13.8, "structure_from_learned_potential": {"lattice_angstrom": [[10.88, 0.0, 0.0], [0.0, 10.88, 0.0], [0.0, 0.0, 30.157]], "sites_fractional": [["Si", 0.9848, 0.9801, 0.4493], ["Si", 0.277, 0.2706, 0.4623], ["Si", 0.964, 0.4726, 0.4528], ["Si", 0.2623, 0.7585, 0.4559], ["Si", 0.4702, 0.9682, 0.4507], ["Si", 0.7714, 0.2636, 0.4486], ["Si", 0.4839, 0.4798, 0.4458], ["Si", 0.7691, 0.7732, 0.4518], ["Si", 0.1216, 0.3673, 0.4126], ["Si", 0.3676, 0.1234, 0.4106], ["Si", 0.1258, 0.8668, 0.4073], ["Si", 0.3706, 0.6255, 0.4066], ["Si", 0.6251, 0.3665, 0.4032], ["Si", 0.8774, 0.1211, 0.405], ["Si", 0.6222, 0.8732, 0.4063], ["Si", 0.8737, 0.6252, 0.4075], ["Si", 0.0035, 0.2493, 0.3619], ["Si", 0.2467, 0.9997, 0.3626], ["Si", 0.9997, 0.7465, 0.3613], ["Si", 0.2434, 0.4959, 0.3635], ["Si", 0.4947, 0.2422, 0.3614], ["Si", 0.7464, 0.9998, 0.361], ["Si", 0.4989, 0.7473, 0.361], ["Si", 0.7486, 0.501, 0.3611], ["Si", 0.125, 0.125, 0.3157], ["Si", 0.375, 0.375, 0.3157], ["Si", 0.125, 0.625, 0.3157], ["Si", 0.375, 0.875, 0.3157], ["Si", 0.625, 0.125, 0.3157], ["Si", 0.875, 0.375, 0.3157], ["Si", 0.625, 0.625, 0.3157], ["Si", 0.875, 0.875, 0.3157], ["Si", 0.0, 0.0, 0.2706], ["Si", 0.25, 0.25, 0.2706], ["Si", 0.0, 0.5, 0.2706], ["Si", 0.25, 0.75, 0.2706], ["Si", 0.5, 0.0, 0.2706], ["Si", 0.75, 0.25, 0.2706], ["Si", 0.5, 0.5, 0.2706], ["Si", 0.75, 0.75, 0.2706], ["Si", 0.125, 0.375, 0.2255], ["Si", 0.375, 0.125, 0.2255], ["Si", 0.125, 0.875, 0.2255], ["Si", 0.375, 0.625, 0.2255], ["Si", 0.625, 0.375, 0.2255], ["Si", 0.875, 0.125, 0.2255], ["Si", 0.625, 0.875, 0.2255], ["Si", 0.875, 0.625, 0.2255], ["Si", 0.0, 0.25, 0.1804], ["Si", 0.25, 0.0, 0.1804], ["Si", 0.0, 0.75, 0.1804], ["Si", 0.25, 0.5, 0.1804], ["Si", 0.5, 0.25, 0.1804], ["Si", 0.75, 0.0, 0.1804], ["Si", 0.5, 0.75, 0.1804], ["Si", 0.75, 0.5, 0.1804], ["Si", 0.125, 0.125, 0.1353], ["Si", 0.375, 0.375, 0.1353], ["Si", 0.125, 0.625, 0.1353], ["Si", 0.375, 0.875, 0.1353], ["Si", 0.625, 0.125, 0.1353], ["Si", 0.875, 0.375, 0.1353], ["Si", 0.625, 0.625, 0.1353], ["Si", 0.875, 0.875, 0.1353], ["Si", 0.0022, 0.9931, 0.0923], ["Si", 0.2582, 0.2498, 0.0893], ["Si", 0.9999, 0.5026, 0.0886], ["Si", 0.253, 0.7506, 0.0862], ["Si", 0.5017, 0.9982, 0.0869], ["Si", 0.7481, 0.2516, 0.0916], ["Si", 0.5009, 0.5017, 0.0853], ["Si", 0.7545, 0.7461, 0.0858], ["Si", 0.1402, 0.3857, 0.0461], ["Si", 0.3775, 0.1267, 0.0402], ["Si", 0.1197, 0.8788, 0.0428], ["Si", 0.3799, 0.631, 0.0355], ["Si", 0.634, 0.3723, 0.042], ["Si", 0.8787, 0.1223, 0.0518], ["Si", 0.6402, 0.8832, 0.0396], ["Si", 0.8772, 0.6161, 0.037], ["Si", 0.0101, 0.2478, 0.0131], ["Si", 0.2093, 0.0383, 0.9986], ["Si", 0.014, 0.7397, 0.9943], ["Si", 0.2246, 0.5231, 0.9904], ["Si", 0.5326, 0.2282, 0.9958], ["Si", 0.752, 0.0411, 0.9954], ["Si", 0.5239, 0.7576, 0.9919], ["Si", 0.794, 0.4437, 0.9921], ["Hf", 0.3796, 0.3616, 0.6957], ["Hf", 0.8511, 0.2348, 0.7082], ["Hf", 0.3827, 0.3698, 0.9047], ["N", 0.2411, 0.2415, 0.8851], ["N", 0.4789, 0.1081, 0.5981], ["O", 0.9557, 0.939, 0.6153], ["O", 0.7373, 0.636, 0.8662], ["O", 0.3482, 0.7916, 0.7144], ["O", 0.306, 0.3788, 0.6248], ["O", 0.0017, 0.3202, 0.6758], ["N", 0.9028, 0.3259, 0.9836], ["N", 0.5244, 0.2929, 0.5421], ["N", 0.5687, 0.9558, 0.6697], ["Hf", 0.5566, 0.8137, 0.6278], ["Hf", 0.6953, 0.4479, 0.8766], ["Hf", 0.4427, 0.4758, 0.8163], ["Hf", 0.6582, 0.7964, 0.8147], ["N", 0.2179, 0.7104, 0.5068], ["O", 0.2259, 0.3631, 0.7361], ["O", 0.2458, 0.4554, 0.9392], ["Mg", 0.1164, 0.2329, 0.7603], ["N", 0.4701, 0.043, 0.8718], ["Hf", 0.0332, 0.9462, 0.6835], ["O", 0.3575, 0.8407, 0.6271], ["Hf", 0.5885, 0.7029, 0.9048], ["O", 0.4942, 0.4111, 0.7459], ["O", 0.3393, 0.5612, 0.682], ["O", 0.5605, 0.5286, 0.4898], ["Hf", 0.6857, 0.4253, 0.7631], ["O", 0.7385, 0.225, 0.6349], ["N", 0.2665, 0.4834, 0.8432], ["O", 0.4064, 0.1827, 0.6889], ["N", 0.7459, 0.4263, 0.9375], ["O", 0.0098, 0.7768, 0.8481], ["Hf", 0.5684, 0.1411, 0.6603], ["Hf", 0.3144, 0.9678, 0.7464], ["Mg", 0.6054, 0.0008, 0.9176], ["O", 0.8774, 0.8828, 0.469], ["O", 0.7629, 0.0304, 0.5596], ["O", 0.0679, 0.4559, 0.584], ["O", 0.6974, 0.9647, 0.7914], ["Hf", 0.9508, 0.7431, 0.7375], ["N", 0.5156, 0.5052, 0.8799], ["O", 0.8299, 0.0372, 0.9451], ["N", 0.8164, 0.4473, 0.8157], ["O", 0.5972, 0.5208, 0.5815], ["Hf", 0.347, 0.1324, 0.8354], ["O", 0.341, 0.6023, 0.7749], ["N", 0.0221, 0.9074, 0.7517], ["O", 0.7287, 0.2531, 0.8687], ["O", 0.0157, 0.5479, 0.8813], ["Hf", 0.1359, 0.1055, 0.5453], ["Hf", 0.095, 0.6176, 0.5497], ["O", 0.2415, 0.6611, 0.5953], ["N", 0.7257, 0.7377, 0.5032], ["N", 0.8508, 0.3789, 0.4747], ["N", 0.9583, 0.728, 0.5659], ["O", 0.8226, 0.571, 0.6403], ["O", 0.8135, 0.7269, 0.7859], ["O", 0.4943, 0.7547, 0.8462], ["O", 0.7039, 0.1166, 0.7109], ["N", 0.2361, 0.9965, 0.946], ["Hf", 0.8901, 0.7367, 0.6336], ["O", 0.9322, 0.098, 0.6741], ["O", 0.5377, 0.3791, 0.6537], ["N", 0.974, 0.2575, 0.8893], ["O", 0.2365, 0.9618, 0.5644], ["O", 0.0274, 0.512, 0.5002], ["O", 0.4639, 0.2968, 0.954], ["Hf", 0.8176, 0.239, 0.9308], ["Hf", 0.8275, 0.8429, 0.5429], ["Mg", 0.5942, 0.6563, 0.5355], ["O", 0.7065, 0.2535, 0.7822], ["O", 0.5903, 0.5843, 0.7837], ["Hf", 0.1151, 0.1058, 0.9063], ["O", 0.9871, 0.0179, 0.8642], ["Mg", 0.45, 0.5246, 0.6247], ["O", 0.5439, 0.6616, 0.6635], ["N", 0.8264, 0.8285, 0.6922], ["N", 0.2555, 0.2273, 0.5172], ["N", 0.9714, 0.7979, 0.9436], ["O", 0.2173, 0.1658, 0.6078], ["N", 0.0324, 0.6027, 0.7747], ["O", 0.3692, 0.8648, 0.4691], ["O", 0.7279, 0.7991, 0.5985], ["O", 0.0971, 0.1512, 0.9801], ["O", 0.2132, 0.9881, 0.6852], ["Hf", 0.3151, 0.8021, 0.5568], ["O", 0.6982, 0.8626, 0.8816], ["Hf", 0.115, 0.3851, 0.8784], ["Mg", 0.3229, 0.7209, 0.8282], ["O", 0.7582, 0.4008, 0.7038], ["Hf", 0.2473, 0.7201, 0.6627], ["Hf", 0.3712, 0.257, 0.5765], ["O", 0.0421, 0.0378, 0.4943], ["Hf", 0.5993, 0.1159, 0.5425], ["N", 0.0616, 0.746, 0.6733], ["Hf", 0.8795, 0.2723, 0.8244], ["Hf", 0.1059, 0.3175, 0.6235], ["Hf", 0.6922, 0.9312, 0.7217], ["Hf", 0.9123, 0.6151, 0.8285], ["O", 0.4469, 0.2968, 0.8338], ["O", 0.5249, 0.017, 0.4975], ["N", 0.1258, 0.6358, 0.9747], ["N", 0.4914, 0.8402, 0.943], ["Hf", 0.0881, 0.9247, 0.8169], ["O", 0.5746, 0.8017, 0.7502], ["O", 0.4433, 0.065, 0.7776], ["Mg", 0.8761, 0.9035, 0.9018], ["N", 0.6442, 0.1385, 0.9696], ["O", 0.941, 0.2027, 0.7641], ["Mg", 0.3148, 0.0214, 0.63], ["Mg", 0.9487, 0.3709, 0.5401], ["Hf", 0.1765, 0.4939, 0.7824], ["Hf", 0.8731, 0.1042, 0.6083], ["O", 0.4948, 0.7786, 0.5622], ["O", 0.0707, 0.3521, 0.8122], ["Hf", 0.4735, 0.6579, 0.7291], ["O", 0.3774, 0.383, 0.4615], ["N", 0.997, 0.2101, 0.5767], ["Hf", 0.7139, 0.4315, 0.6296], ["O", 0.6116, 0.6507, 0.9677], ["O", 0.2031, 0.0902, 0.7799], ["O", 0.2556, 0.8554, 0.7938], ["O", 0.2544, 0.764, 0.8855], ["O", 0.7014, 0.2139, 0.494], ["Hf", 0.3527, 0.9147, 0.9048], ["Mg", 0.6043, 0.1146, 0.8095], ["Hf", 0.6619, 0.3961, 0.5235], ["O", 0.7906, 0.3869, 0.5703], ["O", 0.2186, 0.0068, 0.8601], ["Hf", 0.095, 0.6982, 0.9107]]}, "structure_after_r2scan": {"lattice_angstrom": [[10.88, 0.0, 0.0], [0.0, 10.88, 0.0], [0.0, 0.0, 30.157]], "sites_fractional": [["Si", 0.981, 0.9819, 0.4492], ["Si", 0.2745, 0.2719, 0.4615], ["Si", 0.9633, 0.4763, 0.4534], ["Si", 0.2631, 0.7613, 0.456], ["Si", 0.4707, 0.9691, 0.4522], ["Si", 0.7703, 0.266, 0.4495], ["Si", 0.48, 0.4807, 0.447], ["Si", 0.7693, 0.772, 0.4532], ["Si", 0.1199, 0.3694, 0.413], ["Si", 0.3688, 0.1244, 0.4113], ["Si", 0.1254, 0.8697, 0.4082], ["Si", 0.3704, 0.6271, 0.4069], ["Si", 0.6235, 0.3686, 0.4045], ["Si", 0.8753, 0.1236, 0.4053], ["Si", 0.6212, 0.8716, 0.4079], ["Si", 0.8735, 0.6273, 0.4079], ["Si", 0.0032, 0.25, 0.3618], ["Si", 0.2476, 0.0005, 0.3626], ["Si", 0.0003, 0.7478, 0.3613], ["Si", 0.2436, 0.4963, 0.3633], ["Si", 0.4955, 0.2431, 0.3615], ["Si", 0.7455, 0.9988, 0.3614], ["Si", 0.4992, 0.7476, 0.361], ["Si", 0.7484, 0.5012, 0.3614], ["Si", 0.125, 0.125, 0.3157], ["Si", 0.375, 0.375, 0.3157], ["Si", 0.125, 0.625, 0.3157], ["Si", 0.375, 0.875, 0.3157], ["Si", 0.625, 0.125, 0.3157], ["Si", 0.875, 0.375, 0.3157], ["Si", 0.625, 0.625, 0.3157], ["Si", 0.875, 0.875, 0.3157], ["Si", 0.0, 0.0, 0.2706], ["Si", 0.25, 0.25, 0.2706], ["Si", 0.0, 0.5, 0.2706], ["Si", 0.25, 0.75, 0.2706], ["Si", 0.5, 0.0, 0.2706], ["Si", 0.75, 0.25, 0.2706], ["Si", 0.5, 0.5, 0.2706], ["Si", 0.75, 0.75, 0.2706], ["Si", 0.125, 0.375, 0.2255], ["Si", 0.375, 0.125, 0.2255], ["Si", 0.125, 0.875, 0.2255], ["Si", 0.375, 0.625, 0.2255], ["Si", 0.625, 0.375, 0.2255], ["Si", 0.875, 0.125, 0.2255], ["Si", 0.625, 0.875, 0.2255], ["Si", 0.875, 0.625, 0.2255], ["Si", 0.0, 0.25, 0.1804], ["Si", 0.25, 0.0, 0.1804], ["Si", 0.0, 0.75, 0.1804], ["Si", 0.25, 0.5, 0.1804], ["Si", 0.5, 0.25, 0.1804], ["Si", 0.75, 0.0, 0.1804], ["Si", 0.5, 0.75, 0.1804], ["Si", 0.75, 0.5, 0.1804], ["Si", 0.125, 0.125, 0.1353], ["Si", 0.375, 0.375, 0.1353], ["Si", 0.125, 0.625, 0.1353], ["Si", 0.375, 0.875, 0.1353], ["Si", 0.625, 0.125, 0.1353], ["Si", 0.875, 0.375, 0.1353], ["Si", 0.625, 0.625, 0.1353], ["Si", 0.875, 0.875, 0.1353], ["Si", 0.0001, 0.9946, 0.0933], ["Si", 0.2569, 0.2519, 0.0897], ["Si", 0.999, 0.5039, 0.0892], ["Si", 0.2524, 0.7516, 0.0866], ["Si", 0.5005, 0.9992, 0.0871], ["Si", 0.7464, 0.2525, 0.0922], ["Si", 0.4996, 0.5035, 0.086], ["Si", 0.7528, 0.747, 0.0866], ["Si", 0.1409, 0.3898, 0.0468], ["Si", 0.3751, 0.1285, 0.0407], ["Si", 0.1176, 0.8807, 0.0444], ["Si", 0.3809, 0.6339, 0.0357], ["Si", 0.6313, 0.3741, 0.0431], ["Si", 0.8767, 0.1233, 0.0527], ["Si", 0.6395, 0.8839, 0.0399], ["Si", 0.8744, 0.6179, 0.0382], ["Si", 0.0085, 0.2515, 0.016], ["Si", 0.2036, 0.0414, 0.0008], ["Si", 0.0111, 0.7433, 0.9968], ["Si", 0.2242, 0.5295, 0.9917], ["Si", 0.5299, 0.231, 0.9973], ["Si", 0.7498, 0.0433, 0.9962], ["Si", 0.5253, 0.7586, 0.9914], ["Si", 0.7913, 0.4445, 0.9946], ["Hf", 0.3784, 0.3658, 0.6966], ["Hf", 0.8223, 0.2266, 0.7122], ["Hf", 0.3821, 0.3743, 0.9062], ["N", 0.239, 0.2472, 0.8879], ["N", 0.4674, 0.1092, 0.5964], ["O", 0.9837, 0.9806, 0.617], ["O", 0.743, 0.6364, 0.8716], ["O", 0.3427, 0.8026, 0.7146], ["O", 0.3063, 0.3828, 0.6223], ["O", 0.9711, 0.2621, 0.6645], ["N", 0.9009, 0.3289, 0.9865], ["N", 0.529, 0.2965, 0.5456], ["N", 0.5876, 0.9614, 0.6638], ["Hf", 0.5594, 0.8157, 0.6254], ["Hf", 0.6941, 0.4524, 0.8794], ["Hf", 0.4397, 0.478, 0.8161], ["Hf", 0.6556, 0.8154, 0.811], ["N", 0.2188, 0.7117, 0.5071], ["O", 0.2145, 0.3665, 0.7333], ["O", 0.2497, 0.4651, 0.9407], ["Mg", 0.1113, 0.2366, 0.7614], ["N", 0.4579, 0.0455, 0.8772], ["Hf", 0.0233, 0.9484, 0.6835], ["O", 0.3599, 0.8481, 0.627], ["Hf", 0.5873, 0.7111, 0.9024], ["O", 0.4917, 0.3966, 0.7497], ["O", 0.3358, 0.5681, 0.6821], ["O", 0.554, 0.5319, 0.4916], ["Hf", 0.6866, 0.4389, 0.7631], ["O", 0.7236, 0.2307, 0.6385], ["N", 0.2642, 0.4899, 0.842], ["O", 0.3961, 0.187, 0.6879], ["N", 0.7401, 0.4254, 0.9407], ["O", 0.0037, 0.7845, 0.8524], ["Hf", 0.5552, 0.1447, 0.6575], ["Hf", 0.2939, 0.9716, 0.7475], ["Mg", 0.6008, 0.0057, 0.9175], ["O", 0.8734, 0.885, 0.4689], ["O", 0.7651, 0.0398, 0.5656], ["O", 0.0641, 0.4665, 0.5867], ["O", 0.6992, 0.9782, 0.786], ["Hf", 0.9517, 0.7436, 0.739], ["N", 0.5145, 0.5111, 0.8796], ["O", 0.827, 0.0397, 0.9464], ["N", 0.8142, 0.4551, 0.8169], ["O", 0.5962, 0.5284, 0.5829], ["Hf", 0.3472, 0.1338, 0.8384], ["O", 0.34, 0.6057, 0.7732], ["N", 0.0175, 0.9089, 0.7531], ["O", 0.7335, 0.2638, 0.8708], ["O", 0.0139, 0.552, 0.8837], ["Hf", 0.1281, 0.1067, 0.5452], ["Hf", 0.0967, 0.6239, 0.55], ["O", 0.246, 0.6668, 0.5945], ["N", 0.7356, 0.7358, 0.5061], ["N", 0.8502, 0.3819, 0.4756], ["N", 0.9667, 0.743, 0.5688], ["O", 0.8291, 0.5593, 0.641], ["O", 0.8124, 0.7359, 0.7885], ["O", 0.4951, 0.7587, 0.8431], ["O", 0.656, 0.1349, 0.7175], ["N", 0.2281, 0.9982, 0.9483], ["Hf", 0.8898, 0.7233, 0.6338], ["O", 0.86, 0.0573, 0.6854], ["O", 0.5328, 0.3911, 0.6569], ["N", 0.9747, 0.2638, 0.8909], ["O", 0.2313, 0.9634, 0.5646], ["O", 0.0229, 0.5199, 0.5015], ["O", 0.4623, 0.3014, 0.9556], ["Hf", 0.8174, 0.2427, 0.9327], ["Hf", 0.8328, 0.8507, 0.5435], ["Mg", 0.5953, 0.6599, 0.5351], ["O", 0.7155, 0.2649, 0.781], ["O", 0.5856, 0.5914, 0.7795], ["Hf", 0.1121, 0.1116, 0.9078], ["O", 0.9807, 0.0257, 0.8653], ["Mg", 0.4421, 0.5275, 0.6235], ["O", 0.5407, 0.6689, 0.6633], ["N", 0.8274, 0.8106, 0.6914], ["N", 0.2495, 0.2258, 0.5161], ["N", 0.9686, 0.8016, 0.9463], ["O", 0.2119, 0.1717, 0.6064], ["N", 0.0301, 0.608, 0.7779], ["O", 0.369, 0.8673, 0.4731], ["O", 0.7363, 0.7992, 0.5993], ["O", 0.0942, 0.1535, 0.9833], ["O", 0.2007, 0.9995, 0.6859], ["Hf", 0.3182, 0.81, 0.5545], ["O", 0.6956, 0.8691, 0.8796], ["Hf", 0.1134, 0.3895, 0.8776], ["Mg", 0.3187, 0.7221, 0.8289], ["O", 0.7587, 0.4054, 0.7047], ["Hf", 0.2482, 0.7262, 0.661], ["Hf", 0.3657, 0.2604, 0.5733], ["O", 0.0314, 0.0347, 0.4964], ["Hf", 0.601, 0.1186, 0.5437], ["N", 0.0635, 0.754, 0.6736], ["Hf", 0.878, 0.2795, 0.8248], ["Hf", 0.099, 0.3165, 0.621], ["Hf", 0.7062, 0.9394, 0.7154], ["Hf", 0.9085, 0.6231, 0.832], ["O", 0.4408, 0.3018, 0.8368], ["O", 0.5296, 0.0172, 0.4987], ["N", 0.1246, 0.6419, 0.9776], ["N", 0.4899, 0.8443, 0.9437], ["Hf", 0.0804, 0.9319, 0.8185], ["O", 0.581, 0.813, 0.7459], ["O", 0.4277, 0.0657, 0.7777], ["Mg", 0.8754, 0.9049, 0.9023], ["N", 0.6406, 0.1395, 0.972], ["O", 0.9367, 0.2094, 0.7629], ["Mg", 0.3015, 0.0244, 0.6276], ["Mg", 0.9454, 0.3805, 0.5399], ["Hf", 0.1747, 0.4995, 0.7807], ["Hf", 0.8744, 0.125, 0.6127], ["O", 0.498, 0.7855, 0.5611], ["O", 0.0678, 0.3571, 0.812], ["Hf", 0.4709, 0.6726, 0.7279], ["O", 0.374, 0.3862, 0.4653], ["N", 0.9949, 0.2223, 0.5741], ["Hf", 0.7061, 0.4322, 0.6293], ["O", 0.6113, 0.6545, 0.9656], ["O", 0.1876, 0.0919, 0.7831], ["O", 0.2473, 0.858, 0.7962], ["O", 0.2532, 0.7624, 0.8872], ["O", 0.701, 0.2165, 0.4955], ["Hf", 0.3451, 0.9165, 0.9075], ["Mg", 0.5968, 0.1281, 0.7811], ["Hf", 0.6619, 0.3994, 0.5227], ["O", 0.7863, 0.3866, 0.571], ["O", 0.2129, 0.0107, 0.8626], ["Hf", 0.0925, 0.702, 0.913]]}, "definitions": "The barrier for holes is the channel's valence edge less the insulator's, and that for electrons is the insulator's conduction edge less the channel's. By our own rule, the glass's valence edge passes over one filled level for every 20 anions, which in oxides usually puts it 0.2 to 0.7 eV under the highest, and with nitrogen can put it further. Its conduction edge passes over up to as many empty levels that are spread over fewer than ten atoms.", "run_times": ["r²SCAN and HSE06 on the channel's crystal in our DFT code (8 atoms): 26 s on 16 vCPUs (Intel Xeon).", "melt, quench and vibrations of the glass with PET-MAD, 6 runs (103 atoms): 2,665 to 5,043 s each on 4 vCPUs (AMD EPYC).", "r²SCAN relaxation of the glass in our DFT code, 6 runs (103 atoms): 160 to 564 s each on 16 vCPUs (AMD EPYC, Intel Xeon).", "levels of the glass in our DFT code, once with HSE06 and twice with dielectric-dependent PBE0, 6 runs (103 atoms): 505 to 885 s each on 16 vCPUs (AMD EPYC, Intel Xeon).", "melt and quench of the insulator on the channel with PET-MAD, 10 runs (220 atoms): 639 to 3,434 s each on 16 vCPUs (AMD EPYC, Intel Xeon).", "r²SCAN relaxation of the stack in our DFT code, 10 runs (220 atoms): 149 to 372 s each on 16 vCPUs (AMD EPYC, Intel Xeon)."]}